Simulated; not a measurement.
{"series": "A free film of Hf0.5Zr0.5O2 with faces that come from the fluorite cube's {111}, 5 layers of cations thick, at its crystal's own lattice, with 3 × (H2O taken up) on each face of the cell", "what_changes": "the phase and its face", "about": "These values are gathered from the members' own records, and the series may have further members that aren't given here. A pair of members is compared in the methods that have both. The methods disagree on it if two put it in opposite orders, each by more than any stated margin, and it's otherwise too close to tell if one is within that margin. Signs are counted likewise. A percentage is null where the mean size is within the margin. Agreement between methods doesn't show that they're right.", "quantities": [{"quantity": "the mean surface energy of its two faces, against free H2O at 0 K, in J/m²", "methods_and_checks": ["Single points, in VASP unless another code is named, on r²SCAN+rVV10 structures that the learned potential PET-MAD searched, at 0 K with static nuclei. One-shot HSE06 is HSE06's energy and levels on r²SCAN+rVV10's orbitals, without self-consistency. r²SCAN+rVV10's adsorption energies of water, with no vibrations, against 10 heats measured on oxides' powders: 39% off on average (our mark is 25%), and 10 are too large in size; the changes between them are 59% off (mark 50%), and 26 of 33 go the right way. This missed our marks. r²SCAN+rVV10's adsorption energies of water and ammonia, with no vibrations, against 6 from thermal desorption off single faces of TiO2 and MgO: 24% off on average (our mark is 25%), and 5 are too large in size; the changes between them are 40% off (mark 50%), and 6 of 6 go the right way. This met our marks. r²SCAN+rVV10's surface energies with water, against 7 measured on powders: 62% off on average (our mark is 25%), and 0 are too large in size; the changes between them are 92% off (mark 50%), and 13 of 17 go the right way. This missed our marks. A search with twice the effort, from another seed, found a lower form, by over 0.02 J/m², in 3 of 34 films with an ending or moved ions that keep their phase. The largest gain was 0.09 J/m², or 8% of their mean surface energy. The records give the forms so found, but a film with no such start may have missed as much."], "members": [{"member": "monoclinic (P2₁/c), (-111)", "r²SCAN+rVV10": -0.072, "r²SCAN": -0.142, "PBEsol": -0.197, "LDA": -0.393, "one-shot HSE06": -0.066}, {"member": "monoclinic (P2₁/c), (111)", "r²SCAN+rVV10": 0.119, "r²SCAN": 0.035, "PBEsol": -0.025, "LDA": -0.205, "one-shot HSE06": 0.093}, {"member": "polar orthorhombic (Pca2₁), (111)", "note": "Its faces have over 11 μC/cm² of uncancelled charge."}, {"member": "tetragonal (P4₂/nmc), (101)", "note": "A film that we count as having left this phase is 0.09 J/m² lower in r²SCAN+rVV10. The bare film that its change counts from is only metastable, 0.03 J/m² over one that has left the phase, in r²SCAN+rVV10.", "r²SCAN+rVV10": 0.037, "r²SCAN": -0.07, "PBEsol": -0.067, "LDA": -0.202, "one-shot HSE06": -0.005}], "agreement": {"margin": 0.02, "all methods": {"on_each_member's_sign": {"agree": 1, "disagree": 2}, "on_each_pair's_order": {"agree": 2, "disagree": 0, "too_close_to_tell": 1}}, "r²SCAN against r²SCAN+rVV10": {"on_each_member's_sign": {"agree": 2, "disagree": 1}, "on_each_pair's_order": {"agree": 3, "disagree": 0}, "mean_difference": -0.087, "mean_absolute_difference_as_percent_of_the_mean_size": 114.5, "mean_absolute_difference_in_changes_between_members_as_percent_of_their_mean_size": 19.4}, "PBEsol against r²SCAN+rVV10": {"on_each_member's_sign": {"agree": 1, "disagree": 2}, "on_each_pair's_order": {"agree": 3, "disagree": 0}, "mean_difference": -0.124, "mean_absolute_difference_as_percent_of_the_mean_size": 163.6, "mean_absolute_difference_in_changes_between_members_as_percent_of_their_mean_size": 20.9}, "LDA against r²SCAN+rVV10": {"on_each_member's_sign": {"agree": 1, "disagree": 2}, "on_each_pair's_order": {"agree": 2, "disagree": 0, "too_close_to_tell": 1}, "mean_difference": -0.295, "mean_absolute_difference_as_percent_of_the_mean_size": 387.7, "mean_absolute_difference_in_changes_between_members_as_percent_of_their_mean_size": 44.5}, "one-shot HSE06 against r²SCAN+rVV10": {"on_each_member's_sign": {"agree": 2, "disagree": 0, "too_close_to_tell": 1}, "on_each_pair's_order": {"agree": 3, "disagree": 0}, "mean_difference": -0.0207, "mean_absolute_difference_as_percent_of_the_mean_size": 32.5, "mean_absolute_difference_in_changes_between_members_as_percent_of_their_mean_size": 25.1}}}, {"quantity": "the film's energy over the compound's usual crystal, against free H2O at 0 K, in meV per cation", "methods_and_checks": ["Single points, in VASP unless another code is named, on r²SCAN+rVV10 structures that the learned potential PET-MAD searched, at 0 K with static nuclei. One-shot HSE06 is HSE06's energy and levels on r²SCAN+rVV10's orbitals, without self-consistency. r²SCAN+rVV10's adsorption energies of water, with no vibrations, against 10 heats measured on oxides' powders: 39% off on average (our mark is 25%), and 10 are too large in size; the changes between them are 59% off (mark 50%), and 26 of 33 go the right way. This missed our marks. r²SCAN+rVV10's adsorption energies of water and ammonia, with no vibrations, against 6 from thermal desorption off single faces of TiO2 and MgO: 24% off on average (our mark is 25%), and 5 are too large in size; the changes between them are 40% off (mark 50%), and 6 of 6 go the right way. This met our marks. r²SCAN+rVV10's surface energies with water, against 7 measured on powders: 62% off on average (our mark is 25%), and 0 are too large in size; the changes between them are 92% off (mark 50%), and 13 of 17 go the right way. This missed our marks. A search with twice the effort, from another seed, found a lower form, by over 0.02 J/m², in 3 of 34 films with an ending or moved ions that keep their phase. The largest gain was 0.09 J/m², or 8% of their mean surface energy. The records give the forms so found, but a film with no such start may have missed as much."], "members": [{"member": "monoclinic (P2₁/c), (-111)", "r²SCAN+rVV10": -19.9, "r²SCAN": -38.8, "PBEsol": -54.1, "LDA": -107.8, "one-shot HSE06": -18.0}, {"member": "monoclinic (P2₁/c), (111)", "r²SCAN+rVV10": 36.2, "r²SCAN": 10.7, "PBEsol": -7.5, "LDA": -62.8, "one-shot HSE06": 28.5}, {"member": "polar orthorhombic (Pca2₁), (111)", "note": "Its faces have over 11 μC/cm² of uncancelled charge.", "r²SCAN+rVV10": 78.6, "r²SCAN": 68.4, "PBEsol": 56.3, "LDA": -10.7, "one-shot HSE06": 96.2}, {"member": "tetragonal (P4₂/nmc), (101)", "note": "A film that we count as having left this phase is 0.09 J/m² lower in r²SCAN+rVV10. The bare film that its change counts from is only metastable, 0.03 J/m² over one that has left the phase, in r²SCAN+rVV10.", "r²SCAN+rVV10": 105.3, "r²SCAN": 94.5, "PBEsol": 87.8, "LDA": 27.7, "one-shot HSE06": 124.6}], "agreement": {"margin": 3.0, "all methods": {"on_each_member's_sign": {"agree": 2, "disagree": 2}, "on_each_pair's_order": {"agree": 6, "disagree": 0}}, "r²SCAN against r²SCAN+rVV10": {"on_each_member's_sign": {"agree": 4, "disagree": 0}, "on_each_pair's_order": {"agree": 6, "disagree": 0}, "mean_difference": -16.3, "mean_absolute_difference_as_percent_of_the_mean_size": 27.2, "mean_absolute_difference_in_changes_between_members_as_percent_of_their_mean_size": 12.9}, "PBEsol against r²SCAN+rVV10": {"on_each_member's_sign": {"agree": 3, "disagree": 1}, "on_each_pair's_order": {"agree": 6, "disagree": 0}, "mean_difference": -29.4, "mean_absolute_difference_as_percent_of_the_mean_size": 49.0, "mean_absolute_difference_in_changes_between_members_as_percent_of_their_mean_size": 21.7}, "LDA against r²SCAN+rVV10": {"on_each_member's_sign": {"agree": 2, "disagree": 2}, "on_each_pair's_order": {"agree": 6, "disagree": 0}, "mean_difference": -88.5, "mean_absolute_difference_as_percent_of_the_mean_size": 147.4, "mean_absolute_difference_in_changes_between_members_as_percent_of_their_mean_size": 15.7}, "one-shot HSE06 against r²SCAN+rVV10": {"on_each_member's_sign": {"agree": 4, "disagree": 0}, "on_each_pair's_order": {"agree": 6, "disagree": 0}, "mean_difference": 7.78, "mean_absolute_difference_as_percent_of_the_mean_size": 19.4, "mean_absolute_difference_in_changes_between_members_as_percent_of_their_mean_size": 23.1}}}, {"quantity": "the film's gap, in eV", "methods_and_checks": ["Single points, in VASP unless another code is named, on r²SCAN+rVV10 structures that the learned potential PET-MAD searched, at 0 K with static nuclei. One-shot HSE06 is HSE06's energy and levels on r²SCAN+rVV10's orbitals, without self-consistency. The crystals' ionisation energies in HSE06, one-shot or self-consistent, against 9 from photoemission on oxides and GaN: 7% off on average (our mark is 10%), and 3 are too large in size; the changes between them are 71% off (mark 50%), and 24 of 27 go the right way. This missed our marks. A search with twice the effort, from another seed, found a lower form, by over 0.02 J/m², in 3 of 34 films with an ending or moved ions that keep their phase. The largest gain was 0.09 J/m², or 8% of their mean surface energy. The records give the forms so found, but a film with no such start may have missed as much. With hydrogen on the faces, the levels depend on which of several nearly tied arrangements is lowest. In 33 of our first 94 watered films with several forms, those within 0.1 eV of each other differed by over 0.5 eV in the vacuum's step, and by up to 1.9 eV, or 30% of an ionisation energy. One-shot gaps are wider than self-consistent ones by 10% in TiO2, 32% in CeO2, and within 5% of them in our other compounds that had both."], "members": [{"member": "monoclinic (P2₁/c), (-111)", "r²SCAN+rVV10": 4.36, "one-shot HSE06": 5.54}, {"member": "monoclinic (P2₁/c), (111)", "r²SCAN+rVV10": 4.42, "one-shot HSE06": 5.6}, {"member": "polar orthorhombic (Pca2₁), (111)", "note": "Its faces have over 11 μC/cm² of uncancelled charge.", "r²SCAN+rVV10": 3.64, "one-shot HSE06": 4.89}, {"member": "tetragonal (P4₂/nmc), (101)", "note": "A film that we count as having left this phase is 0.09 J/m² lower in r²SCAN+rVV10. The bare film that its change counts from is only metastable, 0.03 J/m² over one that has left the phase, in r²SCAN+rVV10.", "r²SCAN+rVV10": 4.99, "one-shot HSE06": 6.24}], "agreement": {"margin": 0.05, "one-shot HSE06 against r²SCAN+rVV10": {"on_each_member's_sign": {"agree": 4, "disagree": 0}, "on_each_pair's_order": {"agree": 6, "disagree": 0}, "mean_difference": 1.21, "mean_absolute_difference_as_percent_of_the_mean_size": 27.9, "mean_absolute_difference_in_changes_between_members_as_percent_of_their_mean_size": 6.8}}}, {"quantity": "the crystal's ionisation energy through the film's faces, as their mean, in eV", "methods_and_checks": ["Single points, in VASP unless another code is named, on r²SCAN+rVV10 structures that the learned potential PET-MAD searched, at 0 K with static nuclei. One-shot HSE06 is HSE06's energy and levels on r²SCAN+rVV10's orbitals, without self-consistency. The crystals' ionisation energies in HSE06, one-shot or self-consistent, against 9 from photoemission on oxides and GaN: 7% off on average (our mark is 10%), and 3 are too large in size; the changes between them are 71% off (mark 50%), and 24 of 27 go the right way. This missed our marks. A search with twice the effort, from another seed, found a lower form, by over 0.02 J/m², in 3 of 34 films with an ending or moved ions that keep their phase. The largest gain was 0.09 J/m², or 8% of their mean surface energy. The records give the forms so found, but a film with no such start may have missed as much. With hydrogen on the faces, the levels depend on which of several nearly tied arrangements is lowest. In 33 of our first 94 watered films with several forms, those within 0.1 eV of each other differed by over 0.5 eV in the vacuum's step, and by up to 1.9 eV, or 30% of an ionisation energy. One-shot gaps are wider than self-consistent ones by 10% in TiO2, 32% in CeO2, and within 5% of them in our other compounds that had both."], "members": [{"member": "monoclinic (P2₁/c), (-111)", "r²SCAN+rVV10": 6.14, "one-shot HSE06": 6.87}, {"member": "monoclinic (P2₁/c), (111)", "r²SCAN+rVV10": 6.71, "one-shot HSE06": 7.44}, {"member": "polar orthorhombic (Pca2₁), (111)", "note": "Its faces have over 11 μC/cm² of uncancelled charge."}, {"member": "tetragonal (P4₂/nmc), (101)", "note": "A film that we count as having left this phase is 0.09 J/m² lower in r²SCAN+rVV10. The bare film that its change counts from is only metastable, 0.03 J/m² over one that has left the phase, in r²SCAN+rVV10.", "r²SCAN+rVV10": 6.48, "one-shot HSE06": 7.18}], "agreement": {"margin": 0.05, "one-shot HSE06 against r²SCAN+rVV10": {"on_each_member's_sign": {"agree": 3, "disagree": 0}, "on_each_pair's_order": {"agree": 3, "disagree": 0}, "mean_difference": 0.72, "mean_absolute_difference_as_percent_of_the_mean_size": 11.2, "mean_absolute_difference_in_changes_between_members_as_percent_of_their_mean_size": 5.3}}}, {"quantity": "the energy of the change from the bare film, against free H2O at 0 K, in eV for each (H2O taken up)", "methods_and_checks": ["Single points, in VASP unless another code is named, on r²SCAN+rVV10 structures that the learned potential PET-MAD searched, at 0 K with static nuclei. One-shot HSE06 is HSE06's energy and levels on r²SCAN+rVV10's orbitals, without self-consistency. r²SCAN+rVV10's adsorption energies of water, with no vibrations, against 10 heats measured on oxides' powders: 39% off on average (our mark is 25%), and 10 are too large in size; the changes between them are 59% off (mark 50%), and 26 of 33 go the right way. This missed our marks. r²SCAN+rVV10's adsorption energies of water and ammonia, with no vibrations, against 6 from thermal desorption off single faces of TiO2 and MgO: 24% off on average (our mark is 25%), and 5 are too large in size; the changes between them are 40% off (mark 50%), and 6 of 6 go the right way. This met our marks. r²SCAN+rVV10's surface energies with water, against 7 measured on powders: 62% off on average (our mark is 25%), and 0 are too large in size; the changes between them are 92% off (mark 50%), and 13 of 17 go the right way. This missed our marks. A search with twice the effort, from another seed, found a lower form, by over 0.02 J/m², in 3 of 34 films with an ending or moved ions that keep their phase. The largest gain was 0.09 J/m², or 8% of their mean surface energy. The records give the forms so found, but a film with no such start may have missed as much."], "members": [{"member": "monoclinic (P2₁/c), (-111)", "r²SCAN+rVV10": -1.373, "r²SCAN": -1.224, "PBEsol": -1.211, "LDA": -1.586, "one-shot HSE06": -1.05}, {"member": "monoclinic (P2₁/c), (111)", "r²SCAN+rVV10": -1.554, "r²SCAN": -1.402, "PBEsol": -1.39, "LDA": -1.818, "one-shot HSE06": -1.224}, {"member": "polar orthorhombic (Pca2₁), (111)", "note": "Its faces have over 11 μC/cm² of uncancelled charge.", "r²SCAN+rVV10": -1.437, "r²SCAN": -1.289, "PBEsol": -1.272, "LDA": -1.682, "one-shot HSE06": -1.123}, {"member": "tetragonal (P4₂/nmc), (101)", "note": "A film that we count as having left this phase is 0.09 J/m² lower in r²SCAN+rVV10. The bare film that its change counts from is only metastable, 0.03 J/m² over one that has left the phase, in r²SCAN+rVV10.", "r²SCAN+rVV10": -1.379, "r²SCAN": -1.262, "PBEsol": -1.204, "LDA": -1.544, "one-shot HSE06": -1.111}], "agreement": {"margin": 0.03, "all methods": {"on_each_member's_sign": {"agree": 4, "disagree": 0}, "on_each_pair's_order": {"agree": 4, "disagree": 1, "too_close_to_tell": 1}}, "r²SCAN against r²SCAN+rVV10": {"on_each_member's_sign": {"agree": 4, "disagree": 0}, "on_each_pair's_order": {"agree": 4, "disagree": 0, "too_close_to_tell": 2}, "mean_difference": 0.142, "mean_absolute_difference_as_percent_of_the_mean_size": 9.9, "mean_absolute_difference_in_changes_between_members_as_percent_of_their_mean_size": 17.6}, "PBEsol against r²SCAN+rVV10": {"on_each_member's_sign": {"agree": 4, "disagree": 0}, "on_each_pair's_order": {"agree": 5, "disagree": 0, "too_close_to_tell": 1}, "mean_difference": 0.167, "mean_absolute_difference_as_percent_of_the_mean_size": 11.6, "mean_absolute_difference_in_changes_between_members_as_percent_of_their_mean_size": 6.7}, "LDA against r²SCAN+rVV10": {"on_each_member's_sign": {"agree": 4, "disagree": 0}, "on_each_pair's_order": {"agree": 5, "disagree": 0, "too_close_to_tell": 1}, "mean_difference": -0.222, "mean_absolute_difference_as_percent_of_the_mean_size": 15.4, "mean_absolute_difference_in_changes_between_members_as_percent_of_their_mean_size": 54.7}, "one-shot HSE06 against r²SCAN+rVV10": {"on_each_member's_sign": {"agree": 4, "disagree": 0}, "on_each_pair's_order": {"agree": 4, "disagree": 0, "too_close_to_tell": 2}, "mean_difference": 0.309, "mean_absolute_difference_as_percent_of_the_mean_size": 21.5, "mean_absolute_difference_in_changes_between_members_as_percent_of_their_mean_size": 32.4}}}, {"quantity": "the mean surface stress, in N/m", "methods_and_checks": ["Single points, in VASP unless another code is named, on r²SCAN+rVV10 structures that the learned potential PET-MAD searched, at 0 K with static nuclei. One-shot HSE06 is HSE06's energy and levels on r²SCAN+rVV10's orbitals, without self-consistency. It hasn't been checked against measurements. A search with twice the effort, from another seed, found a lower form, by over 0.02 J/m², in 3 of 34 films with an ending or moved ions that keep their phase. The largest gain was 0.09 J/m², or 8% of their mean surface energy. The records give the forms so found, but a film with no such start may have missed as much."], "members": [{"member": "monoclinic (P2₁/c), (-111)", "r²SCAN+rVV10": 1.12}, {"member": "monoclinic (P2₁/c), (111)", "r²SCAN+rVV10": 0.7}, {"member": "polar orthorhombic (Pca2₁), (111)", "note": "Its faces have over 11 μC/cm² of uncancelled charge."}, {"member": "tetragonal (P4₂/nmc), (101)", "note": "A film that we count as having left this phase is 0.09 J/m² lower in r²SCAN+rVV10. The bare film that its change counts from is only metastable, 0.03 J/m² over one that has left the phase, in r²SCAN+rVV10.", "r²SCAN+rVV10": 1.22}]}]}